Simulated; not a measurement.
{"formula": "Zr3Se2", "space_group": "I4/mmm", "property": "one free layer's structure and bands, and the energy to peel it off the crystal", "method": {"name": "r²SCAN+rVV10", "program": "dft", "known_error": "In our tests its exfoliation energies lay within the wide scatter of measurements for three crystals and 35% under the one measurement for a fourth, and of gapless layers only graphene has been compared, whose work function it put 0.3 eV too low."}, "notes": ["The layer's values leave out spin–orbit coupling.", "The layer was relaxed with about 14 Å of vacuum between its images, keeping its symmetry, and wasn't tested for distortions or unstable vibrations. Its cell is converged to about 0.3% by its stress, with any steps made between relaxations in fixed cells.", "The space group and the ground state are the bulk crystal's, as are the sizes of the errors in the later notes, though their warnings about the method hold for the layer too."], "caution": "Some of these results are doubtful; see the notes after them.", "structure": {"free_layer": {"layer_group_in_its_standard_setting": "p4/mmm", "cell": {"a": 3.609, "b": 3.609, "gamma": 90.0}, "columns": ["element", "x", "y", "height_Å"], "atoms": [["Zr", 0.5, 0.5, -1.837], ["Zr", 0.0, 0.0, 0.0], ["Zr", 0.5, 0.5, 1.837], ["Se", 0.0, 0.0, -2.843], ["Se", 0.0, 0.0, 2.843]], "relaxed_in": "r²SCAN+rVV10"}, "bulk_crystal": {"cell": {"a": 3.626, "c": 16.459}, "sites": [["Zr", "2a", 0, 0, 0], ["Zr", "4e", 0, 0, 0.3865], ["Se", "4e", 0, 0, 0.1717]], "relaxed_in": "r²SCAN+rVV10", "starting_structure": "a guess, made by putting other elements into a known structure and scaling its cell"}}, "values": {"exfoliation_energy_meV_per_Å2": 32.9, "exfoliation_energy_meV_per_atom": 86, "layer_band_gap_eV": 0.0, "layer_states_at_fermi_level_per_eV_per_atom": 0.28, "layer_work_function_eV": 4.03, "layer_magnetic_order": "none", "layer_thickness_between_outermost_nuclei_Å": 5.69, "layer_strain_when_freed_percent": -0.5, "layer_spacing_in_the_crystal_Å": 8.23, "shortest_contact_between_layers_Å": 3.54}, "ground_state": {"method": "r²SCAN+rVV10", "program": "dft", "energy_above_hull_meV_per_atom": 65, "magnetic_order": "none"}, "notes_on_the_results": {"notes": ["The shortest contact between the crystal's layers is Zr–Se, which may be partly a chemical bond, unlike those in the van der Waals crystals of our tests.", "The longer bonds between the layers would make the crystal count as three-dimensional if all were about 0.1 Å shorter, so calling it layered says little about how firmly the layers hold."]}, "run_times": {"this_property": ["r²SCAN+rVV10 single point, 6 runs (5 atoms): from 10 s (225 k-points, cell with vacuum) to 47 s (1,800 k-points) on 4 vCPUs (AMD EPYC), summing to 2.8 min.", "r²SCAN+rVV10 single point, 4 runs (5 atoms, 1,800 k-points): 20 to 23 s each on 16 vCPUs (AMD EPYC), summing to 86 s.", "r²SCAN+rVV10 relaxation in a fixed cell, 3 runs (5 atoms, 225 k-points, cell with vacuum): from 8 s (4 steps) to 10 s (5 steps) on 16 vCPUs (AMD EPYC), summing to 27 s.", "r²SCAN+rVV10 single point with band energies (5 atoms, 225 k-points, bands at 100 k-points, cell with vacuum): 8 s on 16 vCPUs (AMD EPYC).", "Together these used 43 vCPU-minutes."]}}